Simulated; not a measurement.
{"formula": "SbSe2", "space_group": "C2/m", "property": "point defect", "of": {"defect": "O on Se's site", "site": ["Se", "4i", 0.3463, 0, 0.3961]}, "method": {"name": "r²SCAN+rVV10 supercell at one k-point, searched from several starting structures in PBEsol, corrected for its size, and set against HSE06's band edges", "program": "VASP 6.6.1, with our DFT code for the band edges and the permittivity, and pydefect 0.10.1 for the correction"}, "notes": ["Charges from +2 to −2 were calculated, in a supercell of 48 atoms whose images lie 11.3 Å apart. There, at one mean-value k-point, away from Γ, VASP relaxed 18 defect structures with PBEsol, and then, with r²SCAN+rVV10, the best at each charge that the defect held. A relaxation stops, often at its first step in the second functional, once it is predicted to gain under 4 meV more in the first or 8 meV in the second, and that gain is counted. One that runs out of steps may have up to 50 meV left. The size correction (after Kumagai and Oba) uses a static permittivity of 9 to over 200 by axis. Of two sites it is on the one that is lowest at a charge of 0, by 0.69 eV in PBEsol. Its other charges were started only there, and on another site its levels may differ.", "O₂ is taken as no richer than at 1000 K and 1 bar, and all else is at 0 K.", "The remaining notes are on the crystal's structure and ground state.", "Without spin–orbit coupling, a narrow gap in r²SCAN+rVV10 of a compound of Sb, Te, Hg or Tl can be too wide as well as too narrow."], "caution": "Some of these results are doubtful; see the notes after them.", "structure": {"cell": {"a": 11.287, "b": 4.031, "c": 7.951, "beta": 109.73}, "sites": [["Sb", "4i", 0.1056, 0, 0.3264], ["Se", "4i", 0.3463, 0, 0.3961], ["Se", "4i", 0.389, 0, 0.927]], "relaxed_in": "r²SCAN+rVV10", "starting_structure": "a calculated one from the Alexandria database"}, "values": {"host_band_gap_eV": 1.21, "stable_charges": [0], "transition_levels": [], "formation_energy_with_fermi_level_at_valence_band_top_eV": {"0": 0.73, "-2": 3.45}, "formation_energy_with_fermi_level_in_mid_gap_eV": 0.73, "growth_for_these_energies": {"favours_the_defect": "most", "chemical_potentials_from_elements_at_0_K_eV": {"O": -2.0, "Se": 0.0}, "in_equilibrium_with": ["the phases into which the crystal would decompose, in its place", "elemental Se", "solid Sb₂Se₃ from the Materials Project", "solid SbO₂ from the Materials Project"]}}, "ground_state": {"method": "r²SCAN+rVV10", "program": "our DFT code", "energy_above_hull_meV_per_atom": 10, "magnetic_order": "none"}, "notes_on_the_results": {"notes": ["Aligned by the mean electrostatic potential, HSE06's valence-band top lies 0.18 eV below r²SCAN+rVV10's, and its conduction-band bottom 0.14 eV above r²SCAN+rVV10's, whose gap is 0.89 eV with the supercell's settings. These values leave out spin–orbit coupling, which narrows the ground state's gap by 0.07 eV. Unless it is said below, a deep level stays put while those edges move, so its depth changes by that edge's shift.", "The defect is neutral at every Fermi level, with no level in the gap. No negative state was found to be stable in the gap (though the crossing (0/−2) lies only 0.15 eV inside the conduction band).", "At a charge of 0, it has 3 Sb at 2.02 to 2.38 Å, where Se had 3 Sb at 2.58 to 2.90 Å, and lies 0.8 Å off the site.", "These energies put the crystal 9 meV per atom above its competing phases of other formulas, which is within the functional's error, so it is taken as level with them, which narrows the chemical potentials' range or fixes them.", "With the Fermi level at the valence-band top, the formation energy is 2.06 eV at a charge of +2. By these runs that charge is never stable, and in a larger cell the defect may not keep it.", "At a charge of −2, where it isn't stable, the last carriers may be the band's own, which only so small a cell holds near the defect. An electron that might trap itself beside it wasn't sought. Only the nearest neighbours are listed, so longer bonds may be left out.", "The remaining notes are on the crystal's structure and ground state.", "The crystal lies 10 meV per atom above another structure of this formula, one built by analogy with a form of BiSe₂, in space group C2/m too but with its atoms arranged differently."], "on_the_method": {"known_error": "This sort of defect wasn't checked systematically, but donors' levels deeper than 0.1 eV were 0.4 eV from measured ones on average, and anion vacancies' 0.6 eV; formation energies were 0.5 eV off for Schottky and Frenkel pairs, nearly all in halides, and a like calculation of neutral oxygen vacancies was 0.8 eV off."}}, "run_times": {"this_property": ["Our DFT code, r²SCAN single point, 2 runs (6 atoms): 6 s (60 k-points) and 11 s (240 k-points) on 4 vCPUs (AMD EPYC).", "Our DFT code, r²SCAN single point with band energies, 5 runs (6 atoms, 60 k-points): from 6 s (bands at 11 k-points) to 11 s (bands at 114 k-points) on 4 vCPUs (AMD EPYC), summing to 42 s.", "Our DFT code, HSE06 single point with band energies (6 atoms, 108 k-points, bands at 7 k-points): 2.0 min on 16 vCPUs (AMD EPYC).", "Our DFT code, r²SCAN single point with band energies (6 atoms, 144 k-points, bands at 4 k-points): 7 s on 4 vCPUs (AMD EPYC).", "Our DFT code, r²SCAN DFPT Γ-point phonons, permittivity and Born charges with their ground state (6 atoms, 144 k-points, 450-point k-mesh for the density and further k-points of its own for the field's response): 95 s on 16 vCPUs (AMD EPYC).", "Our DFT code, r²SCAN DFPT Γ-point phonons with their ground state (6 atoms, 576 k-points): 47 s on 16 vCPUs (AMD EPYC).", "pydefect, finite-size charge corrections, 17 runs: 2 to 4 s each on 4 vCPUs (AMD EPYC), summing to 52 s.", "Its runs, timed or not, include those on the perfect crystal, and any on an element, but not those behind its hull of competing phases."]}}